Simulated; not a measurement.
{"series": "one dangling bond's passivants (at H187, a dangling bond on C, backed by three Si) in a stack of SiO₂ on the polar faces of 4H-SiC (model 3), by the passivant", "what_changes": "the passivant", "about": "These values are gathered from the members' own records, and the series may have further members that aren't given here. A pair of members is compared in the methods that have both. The methods disagree on it if two put it in opposite orders, each by more than any stated margin, and it's otherwise too close to tell if one is within that margin. Signs are counted likewise. A percentage is null where the mean size is within the margin. Agreement between methods doesn't show that they're right.", "quantities": [{"quantity": "the binding energy against the free atoms or radicals, in eV, with the Fermi level at mid-gap in 4H-SiC", "methods_and_checks": ["Plane-wave PAW DFT, with waves that fade out about a cutoff of 510 eV and end at 561, the one k-point (¼, ¼, ¼) and 0.01 eV of Gaussian smearing. The meta-GGA r²SCAN and the screened hybrid HSE06 each relaxed all the atoms, at a fixed lattice. The learned potential PET-MAD proposed the forms. Each defect is in its lowest held charge, and a group such as OH is whole unless a note says otherwise. A layer's band edges are calculated apart, in the same functional on a k-mesh, and lined up by the potential at its inner atoms. They are the bulk material's, and lack a thin layer's confinement, though a monolayer's are those of the lone sheet. A crystal's have r²SCAN's shift from spin–orbit coupling, which nothing else has, and a glass's lie in the tails of its bands. Against 10 measured activation energies of H₂'s reaction with dangling bonds and of the H's loss, with zero-point terms, HSE06 was 0.35 eV off on average (16% of their size). That missed our marks, but beat predicting no change between like cases. The others' mean misses were: HISS 0.36 eV (17%), r²SCAN 0.39 eV (18%). At the Si and Ge of a channel, its barriers counted from H₂ in the gas were on average 0.33 eV too low (21%), and its energies to free an H atom 0.48 eV too high (18%). Some of the measured barriers count from H₂ dissolved in the oxide, which could move that first error by 0.1 eV (6%) either way. Those are all in Si, SiGe, SiC or SiO₂, and no other material's, passivant's or step's energy was checked. r²SCAN's anharmonic X–H stretches were on average 2.6% from 12 measured ones, some of them on free surfaces. That failed our check, as it did no better between like cases than predicting no change. Against 10 measured levels of dangling bonds at Si and SiC under SiO₂, HSE06 was 0.58 eV off on average (28% of the gap). That failed our check, as it did no better between like cases than predicting no change. On Si its +1/0 levels were on average 0.31 eV too low (28%), and its 0/−1 levels 0.13 eV too high (12%). On SiC those of a C adatom over a second-layer C, which may not be the measured centre, were 2.01 eV too high (62%). On the hollow site, which was tried afterwards, its +1/0 level was 0.43 eV too low (13%), and its 0/−1 level 0.92 eV too high (28%). Against 46 measured levels of main-group defects in bulk crystals, placed in the middle of such stacks' channels, HSE06 gave a value for 43, and was 0.13 eV off on average (7% of the gap). That missed our marks, but beat predicting no change between like cases. Against 24 measured levels of transition metals placed likewise, HSE06 was 0.18 eV off on average (13% of the gap). That passed our check. Against 9 measured levels in insulators, which are less surely assigned, HSE06 gave a value for 7, and was 0.54 eV off on average (8% of the insulator's calculated gap), mostly too low. That missed our marks, but beat predicting no change between like cases. Against 36 measured valence offsets at insulators, HSE06 was 0.73 eV off on average (36% of their size), mostly too low. That missed our marks, but beat predicting no change between like cases. HSE06's isotropic hyperfine couplings were a median of 22% from 9 measured ones. That missed our marks, but beat predicting no change between like cases. For SiO₂ on the polar faces of 4H-SiC (model 3), the HSE06 barrier for holes from 4H-SiC into amorphous SiO₂, at its (0001) face, is 0.30 eV (11%) under the median of 4 laboratories' measurements, which span 1.1 eV. For SiO₂ on the polar faces of 4H-SiC (model 3), the HSE06 barrier for electrons from the valence edge of 4H-SiC into amorphous SiO₂, at its (0001) face, is 1.05 eV (18%) under one laboratory's measurement."], "members": [{"member": "F", "note": "The stack was built round an H atom at this site, so a larger passivant may have less room than one that was there as the insulator grew.", "HSE06": 4.03, "HISS": 4.0, "r²SCAN": 4.09}, {"member": "H", "HSE06": 4.49, "HISS": 4.5, "r²SCAN": 4.44}], "agreement": {"margin": 0.05, "all methods": {"on_each_member's_sign": {"agree": 2, "disagree": 0}, "on_each_pair's_order": {"agree": 1, "disagree": 0}}, "HISS against HSE06": {"on_each_member's_sign": {"agree": 2, "disagree": 0}, "on_each_pair's_order": {"agree": 1, "disagree": 0}, "mean_difference": -0.01, "mean_absolute_difference_as_percent_of_the_mean_size": 0.5, "mean_absolute_difference_in_changes_between_members_as_percent_of_their_mean_size": 8.7}, "r²SCAN against HSE06": {"on_each_member's_sign": {"agree": 2, "disagree": 0}, "on_each_pair's_order": {"agree": 1, "disagree": 0}, "mean_difference": 0.005, "mean_absolute_difference_as_percent_of_the_mean_size": 1.3, "mean_absolute_difference_in_changes_between_members_as_percent_of_their_mean_size": 23.9}}}, {"quantity": "the energy that passivation takes up, in eV, with atoms exchanged with their elements and the Fermi level at mid-gap in 4H-SiC", "methods_and_checks": ["Plane-wave PAW DFT, with waves that fade out about a cutoff of 510 eV and end at 561, the one k-point (¼, ¼, ¼) and 0.01 eV of Gaussian smearing. The meta-GGA r²SCAN and the screened hybrid HSE06 each relaxed all the atoms, at a fixed lattice. The learned potential PET-MAD proposed the forms. Each defect is in its lowest held charge, and a group such as OH is whole unless a note says otherwise. A layer's band edges are calculated apart, in the same functional on a k-mesh, and lined up by the potential at its inner atoms. They are the bulk material's, and lack a thin layer's confinement, though a monolayer's are those of the lone sheet. A crystal's have r²SCAN's shift from spin–orbit coupling, which nothing else has, and a glass's lie in the tails of its bands. Against 10 measured activation energies of H₂'s reaction with dangling bonds and of the H's loss, with zero-point terms, HSE06 was 0.35 eV off on average (16% of their size). That missed our marks, but beat predicting no change between like cases. The others' mean misses were: HISS 0.36 eV (17%), r²SCAN 0.39 eV (18%). At the Si and Ge of a channel, its barriers counted from H₂ in the gas were on average 0.33 eV too low (21%), and its energies to free an H atom 0.48 eV too high (18%). Some of the measured barriers count from H₂ dissolved in the oxide, which could move that first error by 0.1 eV (6%) either way. Those are all in Si, SiGe, SiC or SiO₂, and no other material's, passivant's or step's energy was checked. r²SCAN's anharmonic X–H stretches were on average 2.6% from 12 measured ones, some of them on free surfaces. That failed our check, as it did no better between like cases than predicting no change. Against 10 measured levels of dangling bonds at Si and SiC under SiO₂, HSE06 was 0.58 eV off on average (28% of the gap). That failed our check, as it did no better between like cases than predicting no change. On Si its +1/0 levels were on average 0.31 eV too low (28%), and its 0/−1 levels 0.13 eV too high (12%). On SiC those of a C adatom over a second-layer C, which may not be the measured centre, were 2.01 eV too high (62%). On the hollow site, which was tried afterwards, its +1/0 level was 0.43 eV too low (13%), and its 0/−1 level 0.92 eV too high (28%). Against 46 measured levels of main-group defects in bulk crystals, placed in the middle of such stacks' channels, HSE06 gave a value for 43, and was 0.13 eV off on average (7% of the gap). That missed our marks, but beat predicting no change between like cases. Against 24 measured levels of transition metals placed likewise, HSE06 was 0.18 eV off on average (13% of the gap). That passed our check. Against 9 measured levels in insulators, which are less surely assigned, HSE06 gave a value for 7, and was 0.54 eV off on average (8% of the insulator's calculated gap), mostly too low. That missed our marks, but beat predicting no change between like cases. Against 36 measured valence offsets at insulators, HSE06 was 0.73 eV off on average (36% of their size), mostly too low. That missed our marks, but beat predicting no change between like cases. HSE06's isotropic hyperfine couplings were a median of 22% from 9 measured ones. That missed our marks, but beat predicting no change between like cases. For SiO₂ on the polar faces of 4H-SiC (model 3), the HSE06 barrier for holes from 4H-SiC into amorphous SiO₂, at its (0001) face, is 0.30 eV (11%) under the median of 4 laboratories' measurements, which span 1.1 eV. For SiO₂ on the polar faces of 4H-SiC (model 3), the HSE06 barrier for electrons from the valence edge of 4H-SiC into amorphous SiO₂, at its (0001) face, is 1.05 eV (18%) under one laboratory's measurement."], "members": [{"member": "F", "note": "The stack was built round an H atom at this site, so a larger passivant may have less room than one that was there as the insulator grew.", "HSE06": -3.25, "HISS": -3.36, "r²SCAN": -3.24}, {"member": "H", "HSE06": -2.22, "HISS": -2.24, "r²SCAN": -2.11}], "agreement": {"margin": 0.05, "all methods": {"on_each_member's_sign": {"agree": 2, "disagree": 0}, "on_each_pair's_order": {"agree": 1, "disagree": 0}}, "HISS against HSE06": {"on_each_member's_sign": {"agree": 2, "disagree": 0}, "on_each_pair's_order": {"agree": 1, "disagree": 0}, "mean_difference": -0.065, "mean_absolute_difference_as_percent_of_the_mean_size": 2.4, "mean_absolute_difference_in_changes_between_members_as_percent_of_their_mean_size": 8.7}, "r²SCAN against HSE06": {"on_each_member's_sign": {"agree": 2, "disagree": 0}, "on_each_pair's_order": {"agree": 1, "disagree": 0}, "mean_difference": 0.06, "mean_absolute_difference_as_percent_of_the_mean_size": 2.2, "mean_absolute_difference_in_changes_between_members_as_percent_of_their_mean_size": 9.7}}}]}